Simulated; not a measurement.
{"series": "Defects on O's site in β-Ga2O3, at a charge of −1, as scatterers of heat", "what_changes": "the guest", "about": "These values are gathered from the members' own records, and the series may have further members that aren't given here. A pair of members is compared in the methods that have both. The methods disagree on it if two put it in opposite orders, each by more than any stated margin, and it's otherwise too close to tell if one is within that margin. Signs are counted likewise. A percentage is null where the mean size is within the margin. Agreement between methods doesn't show that they're right.", "quantities": [{"quantity": "the thermal resistivity that 1e20 defects per cm³ add at 300 K, in m K/kW", "methods_and_checks": ["Each value is from VASP's force constants in that method, our T-matrix for one defect, and phono3py's Boltzmann equation, with our own sum over the three lowest branches. HSE06 and PBEsol take part of their force constants from r²SCAN, so the three aren't independent. Scattering by free carriers is left out, and for dopants that give them the measured added resistivity is typically four times r²SCAN's. For other impurities r²SCAN's is typically off by a factor of 1.6, either way. Both missed our pass mark of 1.5. Defects nearly always lower the conductivity, so the tally of signs says little here."], "members": [{"member": "C", "note": "It's at 4i (0.4963, 0, 0.7561).", "r²SCAN": 3.05, "HSE06": 3.43, "PBEsol": 3.39}, {"member": "N", "note": "It's at 4i (0.4963, 0, 0.7561).", "r²SCAN": 1.8, "HSE06": 1.91, "PBEsol": 1.95}, {"member": "P", "note": "It's at 4i (0.4963, 0, 0.7561). In r²SCAN the guest has moved 0.6 Å off the site of the O that it replaces, so it isn't a plain substitution.", "r²SCAN": 15.7, "HSE06": 15.8, "PBEsol": 15.9}, {"member": "As", "note": "It's at 4i (0.4963, 0, 0.7561). In r²SCAN the guest has moved 0.6 Å off the site of the O that it replaces, so it isn't a plain substitution.", "r²SCAN": 18.1, "HSE06": 18.6, "PBEsol": 18.5}], "agreement": {"all methods": {"on_each_member's_sign": {"agree": 4, "disagree": 0}, "on_each_pair's_order": {"agree": 6, "disagree": 0}}, "HSE06 against r²SCAN": {"on_each_member's_sign": {"agree": 4, "disagree": 0}, "on_each_pair's_order": {"agree": 6, "disagree": 0}, "mean_difference": 0.273, "mean_absolute_difference_as_percent_of_the_mean_size": 2.8, "mean_absolute_difference_in_changes_between_members_as_percent_of_their_mean_size": 2.4}, "PBEsol against r²SCAN": {"on_each_member's_sign": {"agree": 4, "disagree": 0}, "on_each_pair's_order": {"agree": 6, "disagree": 0}, "mean_difference": 0.272, "mean_absolute_difference_as_percent_of_the_mean_size": 2.8, "mean_absolute_difference_in_changes_between_members_as_percent_of_their_mean_size": 1.4}}}, {"quantity": "the fall in the conductivity, as a mean over directions, at 300 K with 1e20 defects per cm³, in per cent", "methods_and_checks": ["Each value is from VASP's force constants in that method, our T-matrix for one defect, and phono3py's Boltzmann equation, with our own sum over the three lowest branches. HSE06 and PBEsol take part of their force constants from r²SCAN, so the three aren't independent. Scattering by free carriers is left out, and for dopants that give them the measured added resistivity is typically four times r²SCAN's. For other impurities r²SCAN's is typically off by a factor of 1.6, either way. Both missed our pass mark of 1.5. Defects nearly always lower the conductivity, so the tally of signs says little here."], "members": [{"member": "C", "note": "It's at 4i (0.4963, 0, 0.7561).", "r²SCAN": 5.5, "HSE06": 5.3, "PBEsol": 5.5}, {"member": "N", "note": "It's at 4i (0.4963, 0, 0.7561).", "r²SCAN": 3.3, "HSE06": 3.1, "PBEsol": 3.3}, {"member": "P", "note": "It's at 4i (0.4963, 0, 0.7561). In r²SCAN the guest has moved 0.6 Å off the site of the O that it replaces, so it isn't a plain substitution.", "r²SCAN": 23.0, "HSE06": 20.6, "PBEsol": 21.5}, {"member": "As", "note": "It's at 4i (0.4963, 0, 0.7561). In r²SCAN the guest has moved 0.6 Å off the site of the O that it replaces, so it isn't a plain substitution.", "r²SCAN": 25.6, "HSE06": 23.4, "PBEsol": 24.1}], "agreement": {"margin": 1.0, "all methods": {"on_each_member's_sign": {"agree": 4, "disagree": 0}, "on_each_pair's_order": {"agree": 6, "disagree": 0}}, "HSE06 against r²SCAN": {"on_each_member's_sign": {"agree": 4, "disagree": 0}, "on_each_pair's_order": {"agree": 6, "disagree": 0}, "mean_difference": -1.25, "mean_absolute_difference_as_percent_of_the_mean_size": 8.7, "mean_absolute_difference_in_changes_between_members_as_percent_of_their_mean_size": 10.2}, "PBEsol against r²SCAN": {"on_each_member's_sign": {"agree": 4, "disagree": 0}, "on_each_pair's_order": {"agree": 6, "disagree": 0}, "mean_difference": -0.75, "mean_absolute_difference_as_percent_of_the_mean_size": 5.2, "mean_absolute_difference_in_changes_between_members_as_percent_of_their_mean_size": 7.1}}}, {"quantity": "the guest's mean stiffness against being moved alone, as a change in per cent from that of the atom that it replaces", "methods_and_checks": ["Each value is from VASP's force constants in that method, our T-matrix for one defect, and phono3py's Boltzmann equation, with our own sum over the three lowest branches. HSE06 and PBEsol take part of their force constants from r²SCAN, so the three aren't independent. Scattering by free carriers is left out, and for dopants that give them the measured added resistivity is typically four times r²SCAN's. For other impurities r²SCAN's is typically off by a factor of 1.6, either way. Both missed our pass mark of 1.5."], "members": [{"member": "C", "note": "It's at 4i (0.4963, 0, 0.7561).", "r²SCAN": 24.0, "HSE06": 26.0, "PBEsol": 27.0}, {"member": "N", "note": "It's at 4i (0.4963, 0, 0.7561).", "r²SCAN": 35.0, "HSE06": 38.0, "PBEsol": 39.0}, {"member": "P", "note": "It's at 4i (0.4963, 0, 0.7561). In r²SCAN the guest has moved 0.6 Å off the site of the O that it replaces, so it isn't a plain substitution.", "r²SCAN": 12.0, "HSE06": 12.0, "PBEsol": 11.0}, {"member": "As", "note": "It's at 4i (0.4963, 0, 0.7561). In r²SCAN the guest has moved 0.6 Å off the site of the O that it replaces, so it isn't a plain substitution.", "r²SCAN": 9.0, "HSE06": 10.0, "PBEsol": 9.0}], "agreement": {"margin": 2.0, "all methods": {"on_each_member's_sign": {"agree": 4, "disagree": 0}, "on_each_pair's_order": {"agree": 5, "disagree": 0, "too_close_to_tell": 1}}, "HSE06 against r²SCAN": {"on_each_member's_sign": {"agree": 4, "disagree": 0}, "on_each_pair's_order": {"agree": 5, "disagree": 0, "too_close_to_tell": 1}, "mean_difference": 1.5, "mean_absolute_difference_as_percent_of_the_mean_size": 7.5, "mean_absolute_difference_in_changes_between_members_as_percent_of_their_mean_size": 11.1}, "PBEsol against r²SCAN": {"on_each_member's_sign": {"agree": 4, "disagree": 0}, "on_each_pair's_order": {"agree": 5, "disagree": 0, "too_close_to_tell": 1}, "mean_difference": 1.5, "mean_absolute_difference_as_percent_of_the_mean_size": 10.0, "mean_absolute_difference_in_changes_between_members_as_percent_of_their_mean_size": 20.0}}}]}